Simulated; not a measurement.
{"formula": "Y3SnB", "space_group": "Pm-3m", "property": "orbital make-up of the electronic states", "method": {"name": "r²SCAN, with Löwdin's projections of the states", "program": "our DFT code", "known_error": "In our tests on 61 crystals, our DFT code and VASP agreed within 0.05 eV on a centre and 1 point on a share nine times in ten, but another choice of orbitals often changes a share by 10 to 60% of itself, and typically moves a centre by 0.1 eV, or by 0.3 for an early metal's d and 0.7 for a metal's p."}, "notes": ["Our DFT code projects the states on free atoms' orbitals, made orthogonal by Löwdin's method, and our own script averages over energy, so counts and shares are approximate.", "A shell's centre is the mean energy of the middle 80% of its filled states, over all its element's atoms, and its marks are the means around their 10% and 90% points. Its count includes its share of the bonds, so a formally empty shell has one too.", "Energies are from the Fermi level, and states are counted down to −17 eV. A shell may have gaps between its marks, so its centre is a mean and needn't be a level. Weight in a distant band can pull a mark far out, and the centre too.", "Densities of states are of both spins, and are converged to about 5%, except beside narrow peaks and in dips. Those at the Fermi level are averaged over about 0.1 eV, so beside a steep edge they take in its tail.", "The rest of the states lies in shells that aren't named, such as most elements' outer s, or in no orbital, as between the atoms. Most metals' empty p shells aren't projected on, so their neighbours' counts and shares take in part of that weight.", "The d shell of Y is wide enough to take in part of the neighbours' states, so its weight in the filled states and at the Fermi level can be too high.", "These states are calculated without spin–orbit coupling, which would split Sn 5p."], "structure": {"cell": {"a": 5.02}, "sites": [["Y", "3c", 0, 0.5, 0.5], ["Sn", "1a", 0, 0, 0], ["B", "1b", 0.5, 0.5, 0.5]], "relaxed_in": "r²SCAN", "starting_structure": "a calculated one from the Alexandria database"}, "values": {"filled_shells": {"Y 4d": {"electrons_per_atom": 1.9, "centre_eV": -1.77, "lower_mark_eV": -5.6, "upper_mark_eV": -0.4}, "Sn 5s": {"electrons_per_atom": 1.4, "centre_eV": -7.14, "lower_mark_eV": -7.6, "upper_mark_eV": -6.3}, "Sn 5p": {"electrons_per_atom": 3.3, "centre_eV": -1.85, "lower_mark_eV": -2.9, "upper_mark_eV": -1.1}, "B 2p": {"electrons_per_atom": 2.6, "centre_eV": -1.26, "lower_mark_eV": -2.8, "upper_mark_eV": -0.4}}, "states_at_the_fermi_level_per_eV_per_atom": 0.26, "mean_states_per_eV_per_atom_in_ranges_from_the_fermi_level": {"−1.5 to 0 eV": 0.9, "−0.3 to 0 eV": 0.32, "0 to 0.3 eV": 0.23, "0 to 1.5 eV": 0.45}, "shares_at_the_fermi_level_percent": {"Y 4d": 72, "B 2p": 20, "Sn 5p": 4, "the rest": 4}, "states_at_the_fermi_level_per_eV_per_atom_of_its_element": {"Y 4d": 0.31, "Sn 5s": 0.002, "Sn 5p": 0.048, "B 2p": 0.26}}, "ground_state": {"method": "r²SCAN", "program": "our DFT code", "energy_above_hull_meV_per_atom": 53, "magnetic_order": "none"}, "notes_on_the_results": {"notes": ["Within 1.5 eV of the Fermi level the density of states, per eV and atom and averaged over about 0.1 eV, is highest (1.51) at −1.40 eV. It stays above half of that from −1.63 to −0.58 eV, which reaches beyond those 1.5 eV. Within 1.5 eV of the Fermi level it is lowest (0.21) at +0.10 eV."]}, "run_times": {"this_property": ["Our DFT code, r²SCAN single point with density of states (5 atoms, 7×7×7 k-mesh, 13×13×13 k-mesh for the density of states): 11 s on 4 vCPUs (AMD EPYC)."]}}